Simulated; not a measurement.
{"formula": "CaPdAu", "space_group": "Imma", "property": "optical response and colour of a metal", "method": {"name": "r²SCAN", "program": "dft", "known_error": "In our tests on 21 metals, its reflectance near 633 nm missed the measured one by 4 percentage points in the median, but by 19 to 28 in copper, TiN and AuAl₂, and in an earlier test by 38 in VN."}, "notes": ["The spectrum is that of independent particles, without local fields or spin–orbit coupling. The free electrons' damping isn't calculated, but taken as 0.1 eV. The transitions between bands are smeared by 0.1 eV, and their lifetimes, which would smooth peaks and dips, are left out.", "A reflectance is a flat surface's at normal incidence, and the colour is that of its mirror reflection in daylight. They and ε are means over polarisations. The film is free-standing and has that mean ε, and the sunlight is AM1.5G. The sphere is far smaller than the wavelength, and a value for a range is a mean over photon energy.", "r²SCAN puts the filled d bands of Au too high, so any transitions from them begin too low, in a true metal by some tenths of an eV.", "The lowest plasmon is taken as the first energy at which ε₁ rises through zero with an ε₂ under 2, or under 5 if that zero is sharp. The strongest peak of energy loss can lie far higher. Over 8 eV ε₁ often grazes zero, so the plasmon can be many eV wide, and another zero could have counted. Its energy hasn't been tested against measurement."], "values": {"unscreened_plasma_energy_of_free_electrons_eV": 4.32, "least_unscreened_plasma_energy_over_polarisations_eV": 3.94, "polarisation_of_plasmon_and_onset": "along a", "lowest_plasmon_eV": 8.67, "interband_onset_eV": null, "reflectance_percent": {"450 nm": 57, "550 nm": 61, "633 nm": 67, "650 nm": 67}, "permittivity_at_633_nm": {"ε1": -11, "ε2": 17}, "interband_ε2": {"0.5 eV": 36, "0.75 eV": 62, "1 eV": 37, "1.25 eV": 34, "1.5 eV": 27, "2 eV": 15, "3 eV": 7.4, "5 eV": 4.2}, "plasmonic_quality_−ε1/ε2_at_633_nm": 0.67, "colour_CIELAB": {"L*": 83, "a*": 3, "b*": 4, "C*": 6}, "sunlight_absorbed_by_an_opaque_piece_percent": 36, "daylight_through_a_10_nm_film_percent": 31, "width_of_hyperbolic_range_eV": 0.0, "absorption_of_a_small_sphere_in_water_um2_per_um3": {"400 to 700 nm": 23, "700 to 1350 nm": 4.5}, "mean_interband_ε2_from_800_to_2500_nm": 40}, "structure": {"cell": {"a": 5.533, "b": 5.549, "c": 7.77}, "sites": [["Ca", "4e", 0, 0.25, 0.627], ["Pd", "4a", 0, 0, 0], ["Au", "4c", 0.25, 0.25, 0.25]], "relaxed_in": "r²SCAN", "starting_structure": "a calculated one from the Alexandria database"}, "ground_state": {"method": "r²SCAN", "program": "dft", "energy_above_hull_meV_per_atom": 2, "magnetic_order": "none"}, "notes_on_the_results": {"notes": ["The free electrons' plasma energy is 4.32 eV (4.8 along a, 3.9 along b and 4.2 along c). The plasmon is given for light polarised along a, where the crystal conducts best. That polarisation's ε₁ first rises through zero at 0.55 eV, but with an ε₂ of 77 that is too damped to count as a plasmon. The lowest zero that is sharp, or has little loss, is the plasmon at 8.67 eV.", "Up to 8 eV, the mean ε₂ of the transitions between bands has a local peak of 62 at 0.8 eV. For light polarised along a, the ε₂ of the transitions between bands is already over 1 at 0.3 eV, the lowest energy that is looked at, so no onset is given. A clear window, in which it stays under 1 just above the plasmon, is looked for only where the plasmon lies under 5 eV.", "At 633 nm, depending on the polarisation, it reflects 68% along a, 65% along b and 67% along c, a contrast of 2 points by the unrounded values.", "The absorption of a small sphere of it in water has no strong, clear peak between 0.5 and 5 eV, but rises to 88 μm² per μm³ by 5 eV. The sphere's plasmon needs ε₁ near −3.5 and a small ε₂.", "From 5.19 eV to 7.57 eV, ε₁ is negative for one polarisation and positive for another, and that is the widest of several such stretches. But to count as hyperbolic it has to be larger in size than ε₂ in both, and no such range is 0.05 eV wide. Within that stretch it comes nearest at 6.38 eV, where ε is −1.1 + 3.4i along a, 1.2 + 3.9i along b and −0.04 + 3.0i along c."]}, "run_times": {"this_property": ["r²SCAN single point with independent-particle optics (6 atoms, 8×8×8 k-mesh, 103 bands, k·p interpolation between the k-points): 83 s on 4 vCPUs (AMD EPYC)."]}}